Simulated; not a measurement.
{"formula": "NbRh3Ga2", "space_group": "P4/mmm", "property": "phonon-limited electrical resistivity", "method": {"name": "Harmonic phonons and their coupling to the electrons by linear response in r²SCAN, without spin–orbit coupling, and then the Boltzmann equation, whose result our own script scales to the converged plasma energy", "program": "dft", "known_error": "In our tests it gave 0.35 to 1.6 times the measured resistivities of 37 compounds, and typically 0.85 times."}, "notes": ["The mesh of phonons stands for a supercell 12 Å wide. The electrons' smearing of 0.4 eV, with which the phonons were calculated, can hide a weak charge-density wave. For the sums over the Fermi surface, the phonons and their coupling were interpolated onto a much denser mesh.", "The resistivity that is given without an axis is the inverse of the conductivity's mean over directions, the mean free path is a mean too, and the plasma energy a root mean square.", "In our tests on 20 superconductors, λ in r²SCAN was typically 1.5 times the value inferred from experiment."], "caution": "Some of these results are doubtful; see the notes after them.", "values": {"resistivity_300K_microohm_cm": 11, "resistivity_by_axis_300K_microohm_cm": {"a": 11, "c": 9.9}, "resistivity_rise_300K_percent_per_K": 0.36, "resistivity_77K_microohm_cm": 1.8, "resistivity_of_8nm_wire_along_best_of_three_axes_300K_microohm_cm": 26, "current_weighted_mean_free_path_300K_nm": 15, "drude_lifetime_300K_fs": 16, "electronic_thermal_conductivity_by_wiedemann_franz_300K_W_per_m_K": 69, "plasma_energy_eV": 5.3, "plasma_energy_by_axis_eV": {"a": 5.4, "c": 5.1}, "root_mean_square_fermi_speed_1e6_m_per_s": 0.69, "states_of_both_spins_at_fermi_level_per_eV_per_atom": 0.32, "electron_phonon_coupling_lambda": 0.35, "transport_electron_phonon_coupling": 0.36, "phonon_energy_below_which_half_of_the_transport_coupling_lies_meV": 15, "phonon_energy_below_which_half_of_the_resistivity_at_77K_lies_meV": 14}, "structure": {"cell": {"a": 2.909, "c": 10.072}, "sites": [["Nb", "1a", 0, 0, 0], ["Rh", "1d", 0.5, 0.5, 0.5], ["Rh", "2h", 0.5, 0.5, 0.1905], ["Ga", "2g", 0, 0, 0.3423]], "relaxed_in": "r²SCAN", "starting_structure": "a calculated one from the Alexandria database"}, "ground_state": {"method": "r²SCAN", "program": "dft", "energy_above_hull_meV_per_atom": 13, "magnetic_order": "none"}, "notes_on_the_results": {"notes": ["In μΩ cm, the resistivity is 1207 times the transport coupling, λ_tr, over the square of the plasma energy in eV, times 0.97 for how fully 300 K excites the phonons, and times 0.72 for the rest: the current favours the states that scatter least, and the bands change within kT of the Fermi level. The rise with temperature and the value at 77 K are by Ziman's formula, which at 77 K lay 10 to 80% above the full Boltzmann equation in our tests.", "The wire is a square one along c, the best of three directions at right angles, whose walls scatter every electron diffusely. Wires in other directions may differ: in our two tests on cubic metals, they gave up to 7% more in NiAl, and about twice as much in ReO₃.", "The mean free path isn't scaled to the converged plasma energy, and its convergence with the mesh for the Fermi surface wasn't checked. With an eighth of the points on the mesh for the Fermi surface, the resistivity comes out within 1%, and the wire's differs by under 1%. The full mesh's density of states is within 3% of the converged one. The phonons' own mesh wasn't refined. At q = (0, 0, 0.5), q = (0.5, 0, 0.5) and q = (0.5, 0.5, 0.5) in the reciprocal axes of the cell that is given, where a distortion would double the primitive cell, the phonons are merely interpolated, so an instability there could be missed."]}, "run_times": {"this_property": ["r²SCAN single point, 2 runs (6 atoms): 12 s (1,014 k-points) and 13 s (128 k-points) on 4 vCPUs (Intel Xeon).", "r²SCAN relaxation (6 atoms, 486 k-points, 2 steps): 10 s on 4 vCPUs (Intel Xeon).", "r²SCAN DFPT electron–phonon coupling with its ground state, Boltzmann resistivity and Eliashberg equations (6 atoms, 432 k-points, 16-point q-mesh, 8,192-point fine k- and q-mesh): 17 min on 60 vCPUs (Intel Xeon).", "Together these used 17 vCPU-hours."]}}